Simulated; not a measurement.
{"series": "CHCCHCO*, on the clean faces of conductors", "what_changes": "the face", "about": "These values are gathered from the members' own records, and the series may have further members that aren't given here. A pair of members is compared in the methods that have both. The methods disagree on it if two put it in opposite orders, each by more than any stated margin, and it's otherwise too close to tell if one is within that margin. Signs are counted likewise. A percentage is null where the mean size is within the margin. Agreement between methods doesn't show that they're right.", "quantities": [{"quantity": "the energy of CHCCHCO(g) → CHCCHCO*, in eV", "methods_and_checks": ["Plane-wave PAW DFT. rev-vdW-DF2 made the structures and vibrations, from starts that learned potentials proposed, and r²SCAN+rVV10, optB88-vdW and RPBE are single points on those structures. optB88-vdW is close kin to rev-vdW-DF2, so their agreement shows little, and RPBE has no dispersion, so it binds large fragments too weakly. A star marks what is adsorbed. Each fragment is alone in its cell on a clean face, where a film that grows is crowded and rough. Energies are electronic, with no zero-point energy unless they say so. Against 9 binding energies of H, O and small molecules on Ru, Rh and Ir, derived from measurements, the mean absolute error was 0.33 eV (29% of the mean size) in rev-vdW-DF2, 0.49 (43%) in r²SCAN+rVV10, 0.33 (29%) in optB88-vdW and 0.29 (25%) in RPBE. In rev-vdW-DF2, all of them were too strong. RPBE's error is mostly that of NH₃ and two alkanes, which it binds too weakly or not at all. In rev-vdW-DF2, 7 differences between them of over 0.2 eV (0.61 on average) were 25% off, and 100% had the right sign. So rev-vdW-DF2 missed our pass mark (0.2 eV and 25%, with differences under 50% off and 85% right in sign). Trends between faces are barely tested. No measured case had a halogen, a precursor or a large ligand, or was on Mo or a compound."], "members": [{"member": "Co(0001)", "rev-vdW-DF2": -3.93, "r²SCAN+rVV10": -4.01, "optB88-vdW": -3.68, "RPBE": -2.26}, {"member": "CoSi₂(111)", "rev-vdW-DF2": -3.16, "r²SCAN+rVV10": -3.57, "optB88-vdW": -3.02, "RPBE": -1.87}, {"member": "Rh(100)", "rev-vdW-DF2": -4.52, "r²SCAN+rVV10": -5.01, "optB88-vdW": -4.32, "RPBE": -3.11}, {"member": "Rh(111)", "rev-vdW-DF2": -4.12, "r²SCAN+rVV10": -4.63, "optB88-vdW": -3.9, "RPBE": -2.6}, {"member": "Ru(10-11)", "rev-vdW-DF2": -5.24, "r²SCAN+rVV10": -5.79, "optB88-vdW": -4.97, "RPBE": -3.59}, {"member": "RuAl(110)", "rev-vdW-DF2": -4.32, "r²SCAN+rVV10": -4.78, "optB88-vdW": -4.1, "RPBE": -2.89}], "agreement": {"margin": 0.05, "all methods but RPBE": {"on_each_member's_sign": {"agree": 6, "disagree": 0}, "on_each_pair's_order": {"agree": 15, "disagree": 0}}, "all methods": {"on_each_member's_sign": {"agree": 6, "disagree": 0}, "on_each_pair's_order": {"agree": 15, "disagree": 0}}, "r²SCAN+rVV10 against rev-vdW-DF2": {"on_each_member's_sign": {"agree": 6, "disagree": 0}, "on_each_pair's_order": {"agree": 15, "disagree": 0}, "mean_difference": -0.417, "mean_absolute_difference_as_percent_of_the_mean_size": 9.9, "mean_absolute_difference_in_changes_between_members_as_percent_of_their_mean_size": 21.7}, "optB88-vdW against rev-vdW-DF2": {"on_each_member's_sign": {"agree": 6, "disagree": 0}, "on_each_pair's_order": {"agree": 15, "disagree": 0}, "mean_difference": 0.217, "mean_absolute_difference_as_percent_of_the_mean_size": 5.1, "mean_absolute_difference_in_changes_between_members_as_percent_of_their_mean_size": 6.5}, "RPBE against rev-vdW-DF2": {"on_each_member's_sign": {"agree": 6, "disagree": 0}, "on_each_pair's_order": {"agree": 15, "disagree": 0}, "mean_difference": 1.5, "mean_absolute_difference_as_percent_of_the_mean_size": 35.5, "mean_absolute_difference_in_changes_between_members_as_percent_of_their_mean_size": 21.9}}}]}